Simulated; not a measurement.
{"formula": "CaWO4", "space_group": "I4_1/a", "property": "point defect", "of": {"defect": "F on O's site"}, "method": {"name": "HSE06 supercell at one k-point, with the atoms held where r²SCAN left them after a search in PBEsol, and corrected for its size, with a higher spin's energy counted from its closed shell's by a second code", "program": "VASP 6.6.1, with our DFT code for the band gap and the permittivities, our DFT code for the energy of a higher spin against its closed shell, and pydefect 0.10.1 for the correction", "known_error": "Twenty donors' levels were 0.13 eV from measured ones on average, but the eight deeper than 0.1 eV were 0.3 off and the worst 1.2. None of those checks against measurement had a state whose energy was counted from its closed shell's by a second code, as one is here."}, "notes": ["Charges from +1 to −1 were calculated, in a supercell of 60 atoms whose images lie 10.0 Å apart. There, at one mean-value k-point, away from Γ, VASP relaxed nine defect structures with PBEsol, and then, with r²SCAN, the best at each charge that the defect held. A relaxation stops, often at its first step in the second functional, once it is predicted to gain under 4 meV more in the first or 8 meV in the second, and that gain is counted. One that runs out of steps may have up to 50 meV left. The size correction (after Kumagai and Oba) uses a static permittivity of 9.3 to 10.9 by axis. Of two sites it is on the one that is lowest at a charge of +1, by 0.00 eV in PBEsol. Its other charges were started only there, and on another site its levels may differ.", "In such a compound of W, HSE06's gap may be too wide as well as too narrow, and the levels' depths err with it.", "The remaining notes are on the crystal's structure and ground state.", "In a wide-gap oxide of Ti, V, Nb, Ta, Mo or W, the gap in r²SCAN is typically 0 to 15% below the measured edge of absorption, by our tests."], "caution": "Some of these results are doubtful; see the notes after them.", "values": {"host_band_gap_eV": 5.68, "stable_charges": null, "transition_levels": [{"charges": "+1/0", "above_valence_band_eV": 4.1, "below_conduction_band_eV": 1.59}, {"charges": "0/-1", "above_valence_band_eV": null, "below_conduction_band_eV": null}]}, "structure": {"origin_choice": 2, "cell": {"a": 5.243, "c": 11.341}, "sites": [["Ca", "4a", 0, 0.25, 0.125], ["W", "4b", 0, 0.25, 0.625], ["O", "16f", 0.1535, 0.0087, 0.711]], "relaxed_in": "r²SCAN", "starting_structure": "a calculated one from the Materials Project"}, "ground_state": {"method": "r²SCAN", "program": "our DFT code", "energy_above_hull_meV_per_atom": 0, "magnetic_order": "none"}, "notes_on_the_results": {"notes": ["VASP then ran HSE06 on three of the defect's structures and on the perfect cell, with the atoms held. Those are the states that were stable in r²SCAN or might become so, and the hybrid hasn't tested any other charge. The valence-band top is the perfect cell's highest level, moved by r²SCAN's step from its k-point to the true top, and the gap of 5.7 eV is HSE06's by our DFT code. These values leave out spin–orbit coupling, which narrows the ground state's gap by 0.04 eV.", "The study in r²SCAN has these doubts. At a charge of −1, but for the move of the conduction-band bottom to HSE06's, electrons are bound hardly more deeply than in the perfect crystal, if at all, and may lie on the host. So that charge isn't counted. Whether a charge more negative than 0 is stable isn't known, since that turns on an energy that this method can't give. The hybrid ran only on its structures, so a level beside a charge of −1 isn't settled here either.", "As the Fermi level rises through the gap, the defect's charge seems to go from +1 to 0, then −1. (+1/0) lies 4.10 eV above the valence-band top and 1.59 eV below the conduction-band bottom. (0/−1) isn't settled, and came out 5.39 eV above the valence-band top and 0.30 eV below the conduction-band bottom.", "At a charge of +1, it has 1 W at 1.95 Å and 2 Ca at 2.42 to 2.48 Å, where O had 1 W at 1.79 Å and 2 Ca at 2.44 to 2.47 Å. At a charge of 0, with one unpaired electron and 82% of the atoms' spin on one W, it has 1 W at 2.01 Å and 2 Ca at 2.32 to 2.48 Å, where O had 1 W at 1.79 Å and 2 Ca at 2.44 to 2.47 Å, and lies 0.3 Å off the site. At a charge of −1, with two unpaired electrons and 71% of the atoms' spin on two W, it has 1 W at 2.01 Å and 2 Ca at 2.29 to 2.46 Å, where O had 1 W at 1.79 Å and 2 Ca at 2.44 to 2.47 Å, and lies 0.3 Å off the site.", "Where a closed shell's last filled and first empty orbitals lay close in energy and were at least partly localised, our DFT code relaxed it in r²SCAN both without spin and as a triplet. For the charge of −1, where they lay 0.51 eV apart, the triplet was then relaxed in VASP too, and there it lies 0.20 eV lower than the closed shell, and so takes its place. Our DFT code then ran HSE06 on both spins, each held at its own structure in r²SCAN. The higher spin's energy is VASP's for the closed shell plus our DFT code's difference, and its atoms' spins are our DFT code's, by Hirshfeld's partition. In HSE06 the triplet at −1 is 0.25 eV lower than the closed shell, and takes its place. No state with opposed spins and no net moment was sought.", "At a charge of −1, HSE06 leaves a force of 0.8 eV/Å, net of any in the perfect cell, on an atom, so that state might gain up to some tenths of an eV by relaxing.", "Each charge's spin was chosen in PBEsol, unless a triplet was run as above, and at a k-point that splits degenerate levels, so a higher one may be the true one. Only the nearest neighbours are listed, so longer bonds may be left out.", "The remaining notes are on the crystal's structure and ground state.", "The crystal's relaxation began in space group C2/c with 12 atoms in the primitive cell, and ended within 0.03 Å of the higher symmetry of space group I4_1/a.", "An estimate puts this formula's other structure higher. It rests on a stored DFT result in our DFT code's r²SCAN+rVV10, shifted by a fit to the scale of our DFT code's r²SCAN. Only the shift depends on a structure that a learned potential relaxed."]}, "run_times": {"this_property": ["Our DFT code, r²SCAN single point, 2 runs (12 atoms): 8 s (60 k-points) and 14 s (245 k-points) on 4 vCPUs (AMD EPYC).", "Our DFT code, HSE06 single point with band energies (12 atoms, 32 k-points, bands at 2 k-points): 32 s on 16 vCPUs (AMD EPYC).", "Our DFT code, r²SCAN single point with band energies (12 atoms, 128 k-points, bands at 4 k-points): 10 s on 4 vCPUs (AMD EPYC).", "Our DFT code, r²SCAN DFPT Γ-point phonons, permittivity and Born charges with their ground state (12 atoms, 60 k-points, 60-point k-mesh for the density and further k-points of its own for the field's response): 18 s on 16 vCPUs (AMD EPYC).", "pydefect, finite-size charge corrections, 13 runs: 1 to 3 s each on 4 vCPUs, summing to 29 s.", "Our DFT code, r²SCAN relaxation of a supercell's atoms, to compare its spins, 2 runs (60 atoms, 1 k-point): 85 s (4 steps) and 4.5 min (spin-polarised, 7 steps) on 4 vCPUs (Intel Xeon).", "Our DFT code, HSE06 single point of a supercell, to compare its spins, 2 runs (60 atoms, 1 k-point): 2.3 min and 5.3 min (spin-polarised) on 4 vCPUs (Intel Xeon).", "Its runs, timed or not, include those on the perfect crystal, and the semilocal search for the defect's structures."]}}